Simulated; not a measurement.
{"formula": "La2Au7Al12", "space_group": "P-3", "property": "Bader charges", "method": {"name": "r²SCAN, with Bader's analysis of the density", "program": "our DFT code", "known_error": "In our tests on over 100 crystals, our DFT code's and VASP's mean charges of an element differed by 0.01 e in the median, and by about 0.3 e at most, in perchlorates, where our DFT code's match a calculation with all the electrons."}, "notes": ["Sites are numbered by element in the order of the structure's list, and are given only where an element's atoms differ by 0.05 e or more.", "A Bader charge is not an oxidation state: in a salt it's usually smaller, and in an alloy it also counts how the atoms share the space.", "Our own script averages the atoms' charges, and gives any maximum of the density on a bond between two like atoms of a non-metal or metalloid to those atoms.", "Electrons between the atoms, as in an electride, count as an atom's unless the density has a maximum there.", "The values leave out spin–orbit coupling."], "structure": {"cell": {"a": 10.456, "c": 4.172}, "sites": [["La", "2d", "1/3", "2/3", 0.2376], ["Au", "1a", 0, 0, 0], ["Au", "6g", 0.1109, 0.4069, 0.7342], ["Al", "6g", 0.0552, 0.623, 0.7531], ["Al", "6g", 0.1199, 0.8529, 0.2336]], "relaxed_in": "r²SCAN", "starting_structure": "a calculated one from the Alexandria database"}, "values": {"mean_charges_e": {"La": 1.56, "Au": -3.27, "Al": 1.65}, "charges_of_unlike_sites_e": {"Au1": -2.56, "Au2": -3.39}, "mean_basin_volumes_Å3": {"La": 21.9, "Au": 34.8, "Al": 8.9}}, "ground_state": {"method": "r²SCAN", "program": "our DFT code", "energy_above_hull_meV_per_atom": 61, "magnetic_order": "none"}, "run_times": {"this_property": ["Our DFT code, r²SCAN single point with Bader charges (21 atoms, 300 k-points): 34 s on 16 vCPUs (Intel Xeon)."]}}